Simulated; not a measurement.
{"formula": "MgC2O4", "space_group": "P2_1/c", "property": "Bader charges", "method": {"name": "r²SCAN, with Bader's analysis of the density", "program": "our DFT code", "known_error": "In our tests on over 100 crystals, our DFT code's and VASP's mean charges of an element differed by 0.01 e in the median, and by about 0.3 e at most, in perchlorates, where our DFT code's match a calculation with all the electrons."}, "notes": ["A Bader charge is not an oxidation state: in a salt it's usually smaller, and in an alloy it also counts how the atoms share the space.", "Our own script averages the atoms' charges, and gives any maximum of the density on a bond between two like atoms of a non-metal or metalloid to those atoms.", "The remaining notes are on the crystal's structure and ground state.", "The gap in r²SCAN is typically 20 to 30% too narrow, by our tests."], "structure": {"cell": {"a": 5.379, "b": 5.023, "c": 6.034, "beta": 119.96}, "sites": [["Mg", "2a", 0, 0, 0], ["C", "4e", 0.4555, 0.1217, 0.9104], ["O", "4e", 0.2009, 0.2058, 0.8196], ["O", "4e", 0.3573, 0.7178, 0.6304]], "relaxed_in": "r²SCAN", "starting_structure": "a calculated one from the Alexandria database"}, "values": {"mean_charges_e": {"Mg": 1.78, "C": 1.78, "O": -1.33}, "mean_basin_volumes_Å3": {"Mg": 4.9, "C": 3.7, "O": 14.5}}, "ground_state": {"method": "r²SCAN", "program": "our DFT code", "energy_above_hull_meV_per_atom": 95, "magnetic_order": "none"}, "run_times": {"this_property": ["Our DFT code, r²SCAN single point with Bader charges (14 atoms, 294 k-points): 15 s on 4 vCPUs (AMD EPYC)."]}}